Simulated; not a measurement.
{"formula": "In6Ga8Sn", "space_group": "R-3", "property": "Mössbauer parameters", "of": {"nucleus": "119Sn"}, "method": {"name": "r²SCAN", "program": "dft", "known_error": "In our tests its isomer shifts missed 27 measured ones by 0.12 mm/s on average, and its splittings were typically a quarter off, and too large for tin(II)."}, "notes": ["The parameters are for atoms at rest. Velocities are for the γ ray of 23.87 keV. The splitting has the sign of eQVzz, for the excited level's tabulated quadrupole moment Q of −132 mb (Stone, IAEA, INDC(NDS)-0833, 2021).", "The isomer shift is against CaSnO₃ or SnO₂, from the density at the nucleus by a straight line that is fitted to the measured shifts of 27 sites. How well it ranks similar crystals hasn't been tested.", "Spin–orbit coupling is left out, which can move the gradients at and beside In and Sn. In our tests it moved some heavy elements' by next to nothing, and Bi's in Bi₂Se₃ by over half.", "The remaining notes are on the crystal's structure and ground state.", "r²SCAN puts grey tin, the reference for Sn, about 0.1 eV per atom too far below white tin, the metal (against the real difference in Mehl et al., arXiv:2010.07168). So a metal's formation energy can be about 0.1 eV too high for each Sn atom, as our fit to measured intermetallics also finds, with a wide scatter. That changes its energy above the hull only where elemental Sn is a competing phase."], "structure": {"cell": {"a": 7.146, "c": 24.042}, "sites": [["In", "18f", -0.0076, 0.3462, 0.9278], ["Ga", "6c", 0, 0, 0.3303], ["Ga", "18f", 0.0005, 0.327, 0.1437], ["Sn", "3a", 0, 0, 0]], "relaxed_in": "r²SCAN", "starting_structure": "a calculated one from the Alexandria database"}, "values": {"sites": {"Sn": {"isomer_shift_mm_per_s": 2.59, "quadrupole_splitting_mm_per_s": 0.56, "Vzz_1e21_V_per_m2": -6.74, "asymmetry": 0, "Vzz_axis": "along c"}}}, "ground_state": {"method": "r²SCAN", "program": "dft", "energy_above_hull_meV_per_atom": 80, "magnetic_order": "none"}, "notes_on_the_results": {"notes": ["By Löwdin's projections, Sn's valence shell holds 1.47 s and 2.38 p electrons, of which the p orbital along the axis of Vzz holds 0.85 electrons, and the two across it 0.76 each on average. These counts move charge from anions to cations, so they compare only between sites with like neighbours, and to about 0.03 electron. In our tests an imbalance of under 0.2 electron followed the gradient poorly. In a few test crystals an s electron was worth about +3.6 mm/s of shift, and a p electron −0.4."]}, "run_times": {"this_property": ["r²SCAN single point with electric field gradients, 2 runs (15 atoms): 12 s (245 k-points) and 13 s (648 k-points) on 16 vCPUs.", "r²SCAN single point (15 atoms, 245 k-points): 8 s on 16 vCPUs (AMD EPYC).", "Together these used 8.8 vCPU-minutes."]}}